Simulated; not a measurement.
{"step": "RhCl(PF3)* → RhCl* + PF3*", "face": "RhAl(110)", "about": "Part of a network of reactions for the thermal atomic layer deposition of RhAl on itself. The slab was cut from the crystal at rev-vdW-DF2's lattice (a = 2.990 Å), and is 6.4 Å thick, with its lowest 50% of atoms held and Al and Rh outermost. In rev-vdW-DF2 it had the lowest surface energy of 8 endings of 5 low-index faces that aren't polar, each in its smallest cell, at chemical potentials midway between those of the film's equilibria with its two neighbouring solids. In rev-vdW-DF2's tests of this slab with Cl, CO and an adatom, a finer k-mesh than the energies' moved an energy of adsorption by up to 0.04 eV (2.3%), a wider cell (where the site was the same) by 0.009 eV (0.5%), and more held layers by 0.06 eV (3.7%), where the percentages are of those energies' mean size.", "method": "Plane-wave PAW DFT in our DFT code. rev-vdW-DF2 made the structures and vibrations, from starts that learned potentials proposed, and r²SCAN+rVV10, optB88-vdW and RPBE are single points on those structures. optB88-vdW is close kin to rev-vdW-DF2, so their agreement shows little, and RPBE has no dispersion, so it binds large fragments too weakly. A star marks what is adsorbed. Each fragment is alone in its cell on a clean face, where a film that grows is crowded and rough. Energies are electronic, with no zero-point energy unless they say so. The slab is Al32Rh32, with its lowest 32 atoms held, in a cell of 1.01 nm² by 22.5 Å, with a dipole correction. Its k-mesh is 2×2 shifted for structures and 3×3 for energies, which are extrapolated from a Gaussian smearing of 0.2 eV. Each energy had a search for lower electronic states. rev-vdW-DF2's also tested for a magnet, and the other methods have spin only where it found one. Wavenumbers are with the slab held still, so by the reduced mass the stretch of a bond to one of its atoms is too low, by up to about half where that atom is much the lighter. Reactants and products are each at their lowest found, and apart, from runs that aren't among those timed here. Atoms count as bonded within 1.22 times the sum of their covalent radii plus 0.1 Å, and hollows of different stacking aren't told apart.", "search": "The learned potential PET-MAD began 18 scans and 40 guesses with the bonds half made, and refined the lowest, which it also tried at 24 other places. Another learned potential climbed from 32 copies of the lowest tops. DFT tried 2 of the lowest paths, and a lower one may exist. Moves between sites and conformers are taken to be faster than the step. One calculator jumped between all these structures, which is the likely cause of any warning on its trajectory's energy.", "known_errors": ["Against 15 barriers of small molecules on Ru, Rh, Ir and NiAl, derived from measurements (three are those of functionals that match molecular beams, one of them RPBE), the mean absolute error was 0.41 eV (46% of the mean size) in rev-vdW-DF2, 0.50 (55%) in r²SCAN+rVV10, 0.35 (39%) in optB88-vdW and 0.16 (18%) in RPBE. On average rev-vdW-DF2 put the 7 from the gas 0.56 eV (77%) too low, the 5 splittings on the surface 0.29 eV (31%) too low and the 3 recombinations 0.28 eV (22%) too high. In rev-vdW-DF2, 29 differences between them of over 0.2 eV (0.87 on average) were 58% off, and 86% had the right sign. So rev-vdW-DF2 missed our pass mark (0.2 eV and 25%, with differences under 50% off and 85% right in sign). RPBE met it. Trends between faces are barely tested. No measured case had a halogen, a precursor or a large ligand, or was on Mo or a silicide.", "In all 26 whole reactions that were checked against tabulated enthalpies (of metal halides, carbonyls and RuO₄), all four methods put the way from the gaseous precursor to the film too far uphill, by a mean 1.6 to 1.9 eV a molecule (47% to 57% of the mean size). Their spread doesn't show this error, and how it's shared among the steps is unknown.", "A random 162 steps were searched again on PET-MAD alone, about three times as hard and from another seed. In rev-vdW-DF2 its top was over 0.1 eV lower (about 14% of a typical barrier) in 24, and that much higher in 11. Only 10 of the lower ones were converged saddles that lead to the products, and those were at most 0.5 eV lower.", "As a test of the program alone, VASP made r²SCAN+rVV10 single points on the same structures for 1099 steps of smaller fragments without spin. Its barriers differed from our DFT code's by a mean 0.004 eV (0.6% of their mean size), and by at most 0.03."], "outcome": "The top is a saddle that was converged on DFT's forces, with a negative curvature along its mode. DFT relaxations from its two sides gave the structures before and after it. Those could stop at 0.05 eV/Å, so either may be a shelf and no true minimum.", "top_above_the_reactants_eV": {"rev-vdW-DF2": 0.82, "r²SCAN+rVV10": 0.8, "optB88-vdW": 0.81, "RPBE": 0.78, "range": "0.04 eV, 5% of their mean size (0.02 eV without RPBE)"}, "reaction_energy_eV": {"rev-vdW-DF2": 0.29, "r²SCAN+rVV10": 0.24, "optB88-vdW": 0.31, "RPBE": 0.27, "range": "0.07 eV, 25% of their mean size (0.07 eV without RPBE)", "signs": "agree"}, "rates": {"about": "By transition-state theory, at kT/h over the highest in free energy of the top and the two sides, with no tunnelling, diffusion or count of equivalent paths. Where two fragments meet, a constant is per site, and is to be multiplied by both coverages. The adsorbate's atoms vibrate harmonically on a rigid slab, with imaginary modes and those under 50 cm⁻¹ raised to that, which understates the entropy of what is loosely bound.", "°C": [200, 300, 400], "forward": {"rev-vdW-DF2_zero_point_change_to_the_top_eV": -0.01, "rev-vdW-DF2_prefactor_over_the_top_at_300_°C_per_s": "3.4e+12", "log10_rate_constant_per_s": {"rev-vdW-DF2": [3.9, 5.4, 6.5], "r²SCAN+rVV10": [4.1, 5.6, 6.7], "optB88-vdW": [4.1, 5.6, 6.6], "RPBE": [4.4, 5.8, 6.8], "range": [0.5, 0.4, 0.3], "range_without_RPBE": [0.2, 0.2, 0.2]}}, "backward": {"rev-vdW-DF2_zero_point_change_to_the_top_eV": -0.01, "rev-vdW-DF2_prefactor_over_the_top_at_300_°C_per_s": "2.5e+12", "log10_rate_constant_per_s": {"rev-vdW-DF2": [6.9, 7.9, 8.5], "r²SCAN+rVV10": [6.5, 7.6, 8.3], "optB88-vdW": [7.2, 8.2, 8.8], "RPBE": [7.0, 8.0, 8.7], "range": [0.7, 0.6, 0.5], "range_without_RPBE": [0.7, 0.6, 0.5]}}}, "in_rev-vdW-DF2": {"apart": {"RhCl(PF3)*": "Rh to 2 Al and 2 Rh; Cl to 1 Rh", "RhCl*": "Rh to 2 Al and 2 Rh; Cl to 1 Rh", "PF3*": "P to 1 Rh"}, "along_the_path": {"before": {"eV_against_the_top_on_the_structures_mesh": -0.26, "parting_Rh1–P4_Å": 2.33, "bonded": "Rh to 1 Al and 2 Rh; Cl to 1 Al; P to 1 Rh"}, "top": {"eV_against_the_top_on_the_structures_mesh": 0.0, "parting_Rh1–P4_Å": 3.08, "bonded": "Rh to 2 Al and 1 Rh; Cl to 1 Al; P to 1 Rh"}, "after": {"eV_against_the_top_on_the_structures_mesh": -0.34, "parting_Rh1–P4_Å": 4.08, "bonded": "Rh to 2 Al and 2 Rh; Cl to 1 Rh; P to 1 Rh"}}, "at_the_top": {"bonds_to_the_slab_Å": {"Rh1–Al(s)": [2.32, 2.53], "Rh1–Rh(s)": [2.55], "Cl2–Al(s)": [2.46], "P4–Rh(s)": [2.18]}, "own_bonds_Å": {"Rh1–Cl2": 2.32, "F3–P4": 1.58, "P4–F5": 1.59, "P4–F6": 1.59}, "bader_charge_e": -1.22, "bader_charges_e": {"Rh1": -0.57, "Cl2": -0.58, "F3": -0.8, "P4": 2.35, "F5": -0.81, "F6": -0.81}, "work_function_eV": {"clean": 5.05, "with_it": 5.29}, "d_band_centre_of_the_bonded_atoms_when_clean_eV": -1.61, "largest_move_of_a_slab_atom_Å": 0.3, "wavenumbers_cm-1": "15i 40 42 52 54 106 127 167 183 193 201 297 324 358 488 777 791 805", "structure_Å": "Rh1 0.00 0.00 1.70; Cl2 -0.38 -2.10 2.60; F3 1.50 2.45 3.14; P4 0.29 3.01 2.29; F5 -0.90 2.44 3.19; F6 0.28 4.46 2.94; Al(s) -0.60 -1.91 0.16; Al(s) 1.29 0.51 -0.15; Rh(s) -1.60 0.58 -0.20; Rh(s) 0.26 2.91 0.11"}}, "run_times": ["a search for a fragment's poses with the learned potential PET-MAD (70 atoms): 390 s on 16 vCPUs (AMD EPYC).", "a search for a step's saddles with the learned potential PET-MAD (70 atoms): 813 s on 16 vCPUs (AMD EPYC).", "rev-vdW-DF2 search for a saddle and its ends in our DFT code, with the learned potential PET-MAD choosing the steps, 2 runs (70 atoms): 216 to 445 s each on 16 vCPUs (AMD EPYC).", "rev-vdW-DF2 relaxation of a slab in our DFT code (64 atoms): 21 s on 16 vCPUs (AMD EPYC).", "rev-vdW-DF2 single point on a slab in our DFT code, with a search for lower electronic states, 3 runs (64 to 70 atoms): 12 to 188 s each on 16 vCPUs (AMD EPYC).", "r²SCAN+rVV10 single point on a slab in our DFT code, with a search for lower electronic states, 2 runs (64 to 70 atoms): 55 to 215 s each on 16 vCPUs (AMD EPYC, Intel Xeon).", "optB88-vdW single point on a slab in our DFT code, with a search for lower electronic states, 2 runs (64 to 70 atoms): 19 to 59 s each on 16 vCPUs (AMD EPYC, Intel Xeon).", "RPBE single point on a slab in our DFT code, with a search for lower electronic states, 2 runs (64 to 70 atoms): 16 to 119 s each on 16 vCPUs (AMD EPYC, Intel Xeon).", "searches for saddles and their ends with a learned potential, and not DFT (70 atoms): 24 s on one shared H100.", "rev-vdW-DF2 force constants of an adsorbate by finite differences in our DFT code (70 atoms): 369 s on 16 vCPUs (AMD EPYC)."]}